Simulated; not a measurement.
{"conductor": "RhAl (CsCl type)", "boundary": "Σ9 (221)[1-10] symmetric tilt boundary", "disorientation_deg": 38.9, "series": ["The resistance of grain boundaries in RhAl (CsCl type): symmetric tilt about [1-10]", "The resistance of grain boundaries in RhAl (CsCl type): the misorientation of the (114) twin, on other planes through [1-10]", "The resistance of the Σ9 (221)[1-10] symmetric tilt boundary in cubic conductors"], "method": "Landauer transmission at zero bias between two semi-infinite perfect crystals, from plane-wave PAW DFT in our DFT code, in r²SCAN, PBEsol and LAK (the meta-GGA of Lebeda, Aschebrock and Kümmel), all on one structure. The junction's potential comes from a slab of 99 atoms, with about 15 Å or more of each crystal, k-points that span 38 Å or more, a Gaussian smearing of 0.1 eV and no search for lower electronic states. The program then solved that slab again with Fermi–Dirac occupations at 300 K, on k-points that it chose for an error of 1% in the resistance (183 inequivalent ones in r²SCAN, where the table of runs counts the first run's). Each crystal's potential comes from a bulk run of its own. The plane waves fade out smoothly around 450 eV in r²SCAN, 360 eV in PBEsol and 570 eV in LAK. The conductance per area, G, is averaged over the electrons' energies at 300 K, with the atoms at rest, and is summed over 1,112 inequivalent k-points in r²SCAN, which the program refined. With G₁ and G₂ the perfect crystals' ballistic conductances, the specific resistance is 1/G − (1/G₁ + 1/G₂)/2, a formula that takes the arriving electrons' directions to be randomised. 1 fΩ m² is 10⁻¹⁵ Ω m².", "structure_found_by": "The clean boundary is flat, ordered and at 0 K. 758 trials on interatomic potentials, ranked by the learned potential PET-MAD, proposed its forms, at the crystal's own composition. r²SCAN relaxed the best in a periodic bicrystal, whose boundaries are about 13 Å apart, and this is the lowest that ended soundly, or the simplest that ties with it. It was then set between two perfect crystals at r²SCAN's lattice, which were held at the offset of that bicrystal's grains, and r²SCAN relaxed the 20 Å between them again, in a slab with about 7 Å or more of each.", "tests": "On 15 ordered grain boundaries in 11 conductors, 25 Å of each crystal in the slab changed the resistance by at most 0.5%. Relaxing a region about 10 Å thicker around each of those boundaries changed its resistance by at most 2%. As a second code, SIESTA with TBtrans repeated 200 of our smaller ordered boundaries in PBEsol, on the same structures and by the same formula. Of those, 95 had a guest, and 183 were drawn at random. It gave no result on 2 more. Our DFT code's whole resistance differed from SIESTA's by a median 1.3%, and by at most 20%.", "lab_check": "We found no usable measurement of the resistance of a boundary or fault in such a compound. On elemental metals' clean boundaries this method missed its lab check, as in earlier studies, since real polycrystals resisted up to several times as much.", "results": {"r²SCAN": {"specific_resistance_fOhm_m2": 2.25, "conductance_per_fOhm_m2": 0.2158, "perfect_crystal's_ballistic_conductance_per_fOhm_m2": 0.42, "percent_of_channels_reflected": 48.6, "program's_estimate_of_the_k_sum's_error_in_the_conductance_percent": 0.6}, "PBEsol": {"specific_resistance_fOhm_m2": 2.22, "conductance_per_fOhm_m2": 0.2201, "perfect_crystal's_ballistic_conductance_per_fOhm_m2": 0.43, "percent_of_channels_reflected": 48.8, "program's_estimate_of_the_k_sum's_error_in_the_conductance_percent": 0.6}, "LAK": {"specific_resistance_fOhm_m2": 2.34, "conductance_per_fOhm_m2": 0.2083, "perfect_crystal's_ballistic_conductance_per_fOhm_m2": 0.406, "percent_of_channels_reflected": 48.6, "program's_estimate_of_the_k_sum's_error_in_the_conductance_percent": 0.6}}, "range_across_methods_as_percent_of_their_mean": 5.2, "resistivity_that_one_such_boundary_across_a_line_every_10_nm_would_add_uOhm_cm": {"r²SCAN": 22.5, "PBEsol": 22.2, "LAK": 23.4}, "copper_calculated_likewise": {"boundary": "Σ5 (210)[001] symmetric tilt boundary", "specific_resistance_fOhm_m2": {"r²SCAN": 0.142, "PBEsol": 0.14, "LAK": 0.146}, "this_boundary's_over_that": {"r²SCAN": 16, "PBEsol": 16, "LAK": 16}}, "the_boundary": {"about": "In r²SCAN, for the clean boundary in the periodic bicrystal. A bond joins unlike atoms within 3.22 Å. An atom is disturbed if its neighbours lie, as a root mean square, over a tenth of the shortest bond from their places in either grain.", "lattice_constants_A": [2.979, 2.979, 2.979], "energy_J_m2": 1.575, "excess_volume_A3_per_A2": 0.45, "repeat's_area_A2": 26.6, "the_boundary's_plane_is": "a mirror", "disturbed_atoms_per_nm2": 33.8, "net_bonds_missing_per_nm2": 22.5, "shortest_distances_A": {"bicrystal": {"Al–Al": 2.79, "Al–Rh": 2.38, "Rh–Rh": 2.7}, "bulk": {"Al–Al": 2.98, "Al–Rh": 2.58, "Rh–Rh": 2.98}}}, "its_electrons": {"method": "r²SCAN", "percent_reflected_at_0.15_eV_below_the_Fermi_level_at_it_and_0.15_eV_above": [51, 47, 54], "least_and_most_Bader_charge_e": {"between_the_crystals": {"Al": [1.69, 2.16], "Rh": [-2.3, -1.85]}, "in_the_lower_crystal": {"Rh": -2.15, "Al": 2.15}}}, "structure": {"repeat_in_the_plane_A": [[4.2123, 0.0, 0.0], [2.1061, 6.3184, 0.0]], "lower_crystal": {"fills_the_heights_below_A": 3.451, "vectors_A": [[4.2123, 0.0, 0.0], [-2.1061, 6.3184, 0.0], [0.0, -2.8082, 0.9928]], "atoms_A": [["Rh", 0.0, 0.702, 4.196], ["Al", 0.0, 0.0, 6.678]]}, "atoms_between_A": [["Al", 2.106, 2.105, 3.693], ["Rh", 4.212, 0.703, 4.192], ["Al", 4.212, 5.617, 4.688], ["Rh", 2.106, 4.211, 5.185], ["Al", 4.212, 2.807, 5.686], ["Rh", 2.106, 1.401, 6.165], ["Al", 0.0, -0.001, 6.675], ["Rh", 4.212, 4.914, 7.165], ["Al", 2.106, 3.506, 7.686], ["Rh", 4.212, 2.099, 8.136], ["Al", 2.106, 0.716, 8.651], ["Rh", 2.106, 5.632, 9.148], ["Al", 4.212, 4.216, 9.649], ["Rh", 2.106, 2.8, 10.092], ["Al", 4.212, 1.392, 10.705], ["Rh", 2.106, 0.043, 11.108], ["Al", 2.106, 4.877, 11.661], ["Rh", 4.212, 3.463, 12.006], ["Al", 2.106, 2.385, 13.356], ["Al", 4.212, 5.561, 13.356], ["Rh", 4.212, 0.734, 13.356], ["Rh", 4.212, 3.463, 14.706], ["Al", 2.106, 4.877, 15.051], ["Rh", 2.106, 0.043, 15.604], ["Al", 4.212, 1.392, 16.007], ["Rh", 2.106, 2.8, 16.621], ["Al", 4.212, 4.216, 17.063], ["Rh", 2.106, 5.632, 17.565], ["Al", 2.106, 0.716, 18.062], ["Rh", 4.212, 2.099, 18.576], ["Al", 2.106, 3.506, 19.027], ["Rh", 4.212, 4.914, 19.547], ["Al", 0.0, -0.001, 20.037], ["Rh", 2.106, 1.401, 20.547], ["Al", 4.212, 2.807, 21.026], ["Rh", 2.106, 4.211, 21.527], ["Al", 4.212, 5.617, 22.024], ["Rh", 4.212, 0.703, 22.52], ["Al", 2.106, 2.105, 23.019]], "upper_crystal": {"fills_the_heights_above_A": 23.261, "vectors_A": [[-4.2123, 0.0, 0.0], [2.1061, -6.3184, 0.0], [0.0, 2.8082, 0.9928]], "atoms_A": [["Rh", 0.0, -0.702, 17.552], ["Al", 0.0, 0.0, 20.034]]}}, "run_times": ["r²SCAN relaxation between two leads, in our DFT code (67 atoms): 13 s on one H200.", "r²SCAN transmission in our DFT code (99 atoms): 157 s on one H200.", "PBEsol transmission in our DFT code (99 atoms): 112 s on one H200.", "LAK transmission in our DFT code (99 atoms): 223 s on one H200."]}